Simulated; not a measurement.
{"formula": "Cu3SbSe3", "space_group": "Pnma", "property": "relaxed structure and ground state", "method": {"name": "B3LYP", "program": "dft", "in_general": "The crystal is relaxed with density functional theory in a plane-wave PAW code, using B3LYP, a hybrid functional that was fitted to molecules, with a fifth of exact exchange, with spin. DFT starts from a learned potential's guess (PET-MAD or PET-OMat) where that lies near the starting structure, and from the starting structure too where the guess goes far. A few collinear magnetic orders are tried wherever a moment survives, and the relaxation keeps the starting symmetry unless such an order lowers it. All this is at 0 K, for perfectly ordered crystals, without zero-point energy, spin–orbit coupling, a Hubbard U or long-range dispersion forces. Here r²SCAN relaxes each crystal first and searches its magnetic orders. B3LYP then relaxes it again on a coarser k-mesh, and its energy is corrected to the usual mesh by the change that r²SCAN shows between the two. In HSE06, where we tested it, that leaves an error of about 2 meV per atom in an insulator, and up to 20 in a metal. Where both functionals give a crystal no moments and a gap of over 0.15 eV, and r²SCAN shows that the coarser mesh displaces its structure, that is corrected in the same way."}, "structure": {"cell": {"a": 8.163, "b": 10.78, "c": 7.359}, "sites": [["Cu", "4c", 0.1935, 0.25, 0.07], ["Cu", "8d", 0.0937, 0.0395, 0.2628], ["Sb", "4c", 0.2394, 0.25, 0.604], ["Se", "4c", 0.0095, 0.25, 0.3534], ["Se", "8d", 0.1589, 0.0726, 0.8328]], "relaxed_in": "B3LYP", "starting_structure": "a measured one from the Crystallography Open Database", "before_relaxation": {"space_group": "Pnma", "cell": {"a": 7.986, "b": 10.614, "c": 6.837}, "sites": [["Cu", "4c", 0.1912, 0.25, 0.0691], ["Cu", "8d", 0.0913, 0.0427, 0.2554], ["Sb", "4c", 0.2511, 0.25, 0.6115], ["Se", "4c", 0.006, 0.25, 0.3643], ["Se", "8d", 0.1611, 0.0658, 0.8447]]}}, "values": {"volume_Å3_per_atom": 23.13, "density_g_per_cm3": 5.63, "band_gap_eV": 2.04, "least_direct_gap_eV": 2.09, "magnetic_order": "none"}, "measured": ["Measured at an unlisted temperature: a = 7.986 Å, b = 10.614 Å and c = 6.837 Å (Pfitzner, Zeitschrift für anorganische und allgemeine Chemie 621, 685, 1995; COD 1536567). The relaxed volume is 11.7% larger. In the measured cell, the relaxed fractional coordinates put every atom within 0.11 Å of its measured place. One Sb atom's nearest Cu in the measured crystal lies at 3.16 Å, and in the relaxed one those two lie 3.45 Å apart. Either the calculation or the measurement may be at fault, since published coordinates are often much less sure than the cell."], "notes_on_the_results": {"notes": ["Relaxed Cu₃SbSe₃: space group Pnma, 28 atoms in the primitive cell, 23.13 Å³ per atom, 5.63 g/cm³", "Neighbours: Cu1 has 4 Se (1 at 2.57, 2 at 2.60 and 1 at 2.64 Å) and 2 Cu at 2.80 Å [CuSe₄ tetrahedron, angles 94 to 119°]. Cu2 has 4 Se (3 at 2.41 to 2.49 and 1 at 3.23 Å) and 1 Cu at 2.80 Å [CuSe₄, with angles of 85 to 130°]. Sb has 3 Se at 2.63 Å [SbSe₃ trigonal pyramid]. Se1 has 4 Cu (2 at 2.46, 1 at 2.57 and 1 at 2.64 Å) and 1 Sb at 2.63 Å. Se2 has 4 Cu (3 at 2.41 to 2.60 and 1 at 3.23 Å) and 1 Sb at 2.63 Å. The shortest Cu–Sb distance is 3.45 Å.", "DFT ends in this structure both from the starting structure and from a learned potential's guess. Those two relaxations were in r²SCAN, from whose result B3LYP went on.", "Elemental Sb couldn't be calculated in B3LYP, so there is no formation energy.", "Magnetism: no moments. No lower state with moments came from a search in r²SCAN, or from a start with high spins in B3LYP.", "r²SCAN had relaxed the crystal to 20.73 Å³ per atom.", "Band gap (B3LYP): 2.04 eV, indirect, from Γ to the zone-boundary point k = (0, 0.5, 0.5). The least direct gap is 2.09 eV, at Γ. On this structure r²SCAN's gap is 0.94 eV, and its least direct gap is 1.03 eV. Here k is in the reciprocal axes of the conventional cell."]}, "run_times": {"this_calculation": ["The learned potential PET-MAD, first guess at the structure, which DFT may not use (28 atoms): 16 s on 4 vCPUs (AMD EPYC).", "r²SCAN single point, 6 runs (28 atoms): from 18 s (72 k-points) to 30 s (96 k-points) on 16 vCPUs (AMD EPYC), summing to 2.2 min.", "r²SCAN single point (28 atoms, 18 k-points): 21 s on 4 vCPUs (AMD EPYC).", "r²SCAN relaxation, 2 runs (28 atoms): 32 s (36 k-points, 7 steps) and 36 s (24 k-points, 9 steps) on 16 vCPUs (AMD EPYC).", "B3LYP single point, 3 runs (28 atoms): from 34 s (12 k-points) to 79 s (12 k-points, spin-polarised) on 32 vCPUs, summing to 3.2 min.", "B3LYP single point, 2 runs (28 atoms, 12 k-points): 2.0 min and 4.0 min (spin-polarised) on 32 vCPUs (AMD EPYC).", "PBEsol+U single point (28 atoms, 8 k-points, spin-polarised): 23 s on 4 vCPUs (AMD EPYC).", "B3LYP relaxation, 2 runs (28 atoms): 2.2 min (18 k-points, 2 steps) and 2.2 min (12 k-points, 10 steps) on 32 vCPUs (AMD EPYC).", "r²SCAN single point with band energies, 6 runs (28 atoms, 36 k-points): from 9 s (bands at 5 k-points) to 50 s (bands at 72 k-points) on 16 vCPUs, summing to 2.0 min.", "B3LYP single point with band energies (28 atoms, 24 k-points, bands at 2 k-points): 1.8 min on 32 vCPUs (Intel Xeon).", "Together these used 9.6 vCPU-hours."]}}